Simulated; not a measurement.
{"step": "C–Cl + H₂O → C–OH + HCl", "site": "a dangling bond on C, backed by three C (a C on a Si site of the top layer)", "place": "0.9 Å into the 4H-SiC from interface 1, the Si face, (0001), of 4H-SiC under SiO₂", "stack": "SiO₂ on the polar faces of 4H-SiC (model 4)", "series": ["water at one passivated site (at H183, a dangling bond on C, backed by three C (a C on a Si site of the top layer)) in a stack of SiO₂ on the polar faces of 4H-SiC (model 4), by the passivant"], "model": "The clean cell has 280 atoms and is 11.1 × 11.1 Å in the plane. It repeats 15 Å of 4H-SiC and 11 Å of amorphous SiO₂, with no vacuum. In the plane the 4H-SiC has r²SCAN's lattice constant (a = 3.078 Å). The film is one small, fully bonded network of about 2.3 g/cm³, which stands in for the glass. Interface 1 has 11 Si–O bonds to the film, with one C adatom on a hollow between three Si (the H3 site) and one C atom on a Si site of the top plane. Interface 2 has six C–Si and three C–O bonds to the film. The cell is one of 48 networks that were annealed by switching bonds under a model of springs, with eight H atoms on chosen sorts of site. The learned potential PET-MAD relaxed the lowest, and r²SCAN chose among eight for a low energy, a clean gap, a small field in the channel and a usual density. The cell was aged until 47 anneals and pushes with PET-MAD proposed nothing that r²SCAN put 0.01 eV lower. r²SCAN then relaxed its atoms and its period. A real interface has many local structures, and this is only one.", "method": "Plane-wave PAW DFT in our DFT code, with waves that fade out about a cutoff of 510 eV and end at 561, the one k-point (¼, ¼, ¼) and 0.01 eV of Gaussian smearing. A model of springs sketched routes for this step, with its possible partners and the sides from which they meet. PET-MAD and another learned potential followed those, and proposed 2 routes. The meta-GGA r²SCAN took a single point at each one's top, and relaxed the ends of each, with all atoms free in a fixed lattice. It ran a climbing-image nudged elastic band of five inner images on 2 of them, and the one with about the lowest top is given, with a preference for the named bonds and for low ends. The screened hybrid HSE06 then relaxed that route's ends and band again. The values in the double range-separated hybrid HISS are single points on HSE06's structures. The values in r²SCAN+rVV10 and the GGA RPBE are single points on r²SCAN's structures. The periodic images of each stage's fitted dipole are removed by this study's own model of layered dielectrics. Every functional's start, top and end were solved with a search for lower electronic states. This is one step at one site of one model, and another mechanism can be lower. The energies have no vibrations, tunnelling or temperature.", "known_errors": "Against 10 measured activation energies of H₂'s reaction with dangling bonds and of the H's loss, with zero-point terms, HSE06 was 0.35 eV off on average (16% of their size). That missed our marks, but beat predicting no change between like cases. The others' mean misses were: HISS 0.36 eV (17%), r²SCAN 0.39 eV (18%). At the Si and Ge of a channel, its barriers counted from H₂ in the gas were on average 0.33 eV too low (21%), and its energies to free an H atom 0.48 eV too high (18%). Some of the measured barriers count from H₂ dissolved in the oxide, which could move that first error by 0.1 eV (6%) either way. Those are all in Si, SiGe, SiC or SiO₂, and no other material's, passivant's or step's energy was checked. In 162 cases drawn at random, a wider search from another seed found a top over 0.1 eV lower in r²SCAN for 11, by up to 1.05 eV (65% of its barrier). In 124 cases, VASP's r²SCAN barrier on the same structures differed by 0.01 eV on average (0.9%). A site alone was relaxed once from the clean stack's structure, with no search for lower forms. ", "notes": ["In HSE06 the step between the relaxed ends differs from its name, as Si218–O282 also breaks.", "In r²SCAN the program warned that an end may lie above its minimum, which would make the barrier from it too low.", "In r²SCAN the path dips at least 0.12 eV under its start on that side of the top, so the barrier from that dip is higher.", "The two paths differ in whether Si218–O282 changes, so some of the functionals' spread may come from that."], "conventions": "The reaction energy is the end's less the start's. Each is this route's own local minimum, with the reactants or the products side by side, and their lowest form can lie well under it. Atoms keep their numbers in the clean stack, but for added ones and the site's own H, which follow those, and z runs across the layers. Each near atom is given in one periodic image, so a bond may cross the cell's edge. An IAO charge is an atom's charge in our DFT code's intrinsic atomic orbitals.", "bonds_in_HSE06": {"broken": ["C169–Cl281", "Si218–O282", "O282–H284"], "formed": ["C169–O282", "Cl281–H284"]}, "barrier_eV": {"HSE06": 2.52, "HISS": 2.63, "r²SCAN": 2.23, "r²SCAN+rVV10": 2.22, "RPBE": 2.3}, "reverse_barrier_eV": {"HSE06": 2.19, "HISS": 2.31, "r²SCAN": 2.09, "r²SCAN+rVV10": 2.08, "RPBE": 2.17}, "reaction_energy_eV": {"HSE06": 0.32, "HISS": 0.32, "r²SCAN": 0.14, "r²SCAN+rVV10": 0.14, "RPBE": 0.14}, "eV over the neutral passivated site alone and H₂O in the gas": {"start": {"HSE06": 0.44, "HISS": 0.36, "r²SCAN": 0.37, "r²SCAN+rVV10": 0.14, "RPBE": 1.17}, "top": {"HSE06": 2.96, "HISS": 2.99, "r²SCAN": 2.59, "r²SCAN+rVV10": 2.35, "RPBE": 3.47}, "end": {"HSE06": 0.76, "HISS": 0.67, "r²SCAN": 0.51, "r²SCAN+rVV10": 0.27, "RPBE": 1.3}}, "agreement_of_the_functionals": {"spread_of_the_barrier": "0.41 eV, or 16% of HSE06's barrier", "all_give_the_reaction_energy_one_sign": true}, "paths": {"HSE06": {"distance_along_it_angstrom": [0.0, 1.76, 3.9, 6.17, 8.41, 10.19, 12.27], "uncorrected_energy_eV": [0.0, 0.17, 0.89, 2.58, 2.44, 2.35, 0.32], "lengths_angstrom": {"C169–Cl281": [1.8, 1.8, 1.89, 3.68, 4.09, 4.33, 4.16], "C169–O282": [5.6, 5.23, 4.35, 3.75, 2.9, 2.62, 1.41], "Si218–O282": [2.03, 2.08, 3.0, 3.65, 4.57, 4.99, 6.14], "Cl281–H284": [3.91, 3.6, 3.14, 3.02, 2.56, 1.86, 1.31], "O282–H284": [0.98, 0.98, 0.99, 0.98, 1.0, 1.01, 1.67]}}, "r²SCAN": {"distance_along_it_angstrom": [0.0, 1.85, 4.25, 6.77, 9.15, 11.11, 13.2], "uncorrected_energy_eV": [0.0, -0.12, 0.53, 2.27, 2.02, 1.97, 0.14], "lengths_angstrom": {"C169–Cl281": [1.82, 1.82, 1.84, 3.1, 4.09, 4.29, 4.17], "C169–O282": [5.72, 5.59, 4.47, 3.43, 2.92, 2.61, 1.42], "Cl281–H284": [3.81, 3.93, 3.21, 3.02, 2.7, 1.84, 1.31], "O282–H284": [0.96, 0.98, 0.99, 0.99, 1.0, 1.02, 1.67]}}}, "hydrogen's_vibrations_in_r²SCAN": {"moving_atoms_with_all_others_held": ["H284"], "harmonic_modes_per_cm": {"start": [556, 1167, 3659], "top": [742, 1110, 3132], "end": [566, 694, 2424]}, "note": "The top's unstable mode needs atoms that are held here, so it isn't among these, and the top's zero-point term keeps a mode too many.", "zero_point_energy_to_add_eV": {"barrier": {"H": -0.025, "D": -0.017}, "reverse_barrier": {"H": 0.081, "D": 0.057}, "reaction_energy": {"H": -0.105, "D": -0.074}}}, "rates": {"about": "Estimates as (kT/h) exp(−barrier/kT), with any zero-point term above, and with no entropy or tunnelling. They are for atoms that already lie as at that end, so the supply of a reactant isn't in them. A barrier under 0.15 eV has none, nor has a path with no top between its ends, or an end that is held or that lies over a dip. The isotope ratio is from the harmonic partition functions of the modes above. An error of 0.1 eV is a factor of 18 at 125 °C, and of 6 at 400 °C.", "forward at 125 °C": {"log10_per_second": {"HSE06": -18.7, "HISS": -20.1}, "spread_in_decades": 1.4, "rate_over_that_with_D_for_every_moving_H": 1.3}, "forward at 400 °C": {"log10_per_second": {"HSE06": -5.5, "HISS": -6.4}, "spread_in_decades": 0.9, "rate_over_that_with_D_for_every_moving_H": 1.2}, "reverse at 125 °C": {"log10_per_second": {"HSE06": -15.8, "HISS": -17.3, "r²SCAN": -14.6, "r²SCAN+rVV10": -14.4, "RPBE": -15.6}, "spread_in_decades": 2.9, "rate_over_that_with_D_for_every_moving_H": 0.6}, "reverse at 400 °C": {"log10_per_second": {"HSE06": -3.9, "HISS": -4.8, "r²SCAN": -3.1, "r²SCAN+rVV10": -3.0, "RPBE": -3.7}, "spread_in_decades": 1.8, "rate_over_that_with_D_for_every_moving_H": 0.7}}, "electrons_in_HSE06": {"gap of 4H-SiC, eV": 3.13, "start": {"iao_charges": {"Cl281": -0.03, "O282": -0.69, "H283": 0.41, "H284": 0.39, "C169": 0.09}}, "top": {"iao_charges": {"Cl281": -0.55, "O282": -0.73, "H283": 0.32, "H284": 0.39, "C169": 0.25}, "localised orbitals over the valence edge of 4H-SiC": [{"eV": -0.34, "spin": "both", "filling": 1.0, "largest_shares": {"Cl281": 0.76}}, {"eV": -0.16, "spin": "both", "filling": 1.0, "largest_shares": {"Cl281": 0.74}}, {"eV": 2.09, "spin": "both", "filling": 0.0, "largest_shares": {"C169": 0.4}}]}, "end": {"iao_charges": {"Cl281": -0.2, "O282": -0.54, "H283": 0.39, "H284": 0.23, "C169": 0.28}}}, "ends_in_HSE06": {"start": [{"atom": "Cl281", "bonds_angstrom": {"C169": 1.795}}, {"atom": "O282", "bonds_angstrom": {"H283": 0.96, "H284": 0.978, "Si218": 2.032}, "bond_angles_degrees": [109.1, 114.3, 123.9]}, {"atom": "H283", "bonds_angstrom": {"O282": 0.96}}, {"atom": "H284", "bonds_angstrom": {"O282": 0.978}}, {"atom": "C169", "bonds_angstrom": {"C152": 1.629, "C153": 1.634, "C155": 1.639, "Cl281": 1.795}, "bond_angles_degrees": [103.3, 104.4, 106.5, 113.3, 113.6, 114.4]}], "end": [{"atom": "Cl281", "bonds_angstrom": {"H284": 1.305}}, {"atom": "O282", "bonds_angstrom": {"H283": 0.966, "C169": 1.412}, "bond_angles_degrees": [110.9]}, {"atom": "H283", "bonds_angstrom": {"O282": 0.966}}, {"atom": "H284", "bonds_angstrom": {"Cl281": 1.305}}, {"atom": "C169", "bonds_angstrom": {"O282": 1.412, "C152": 1.635, "C155": 1.642, "C153": 1.654}, "bond_angles_degrees": [103.1, 105.8, 108.6, 112.0, 112.5, 114.0]}]}, "near_atoms_in_HSE06_angstrom": {"start": {"H284": [-1.16, 0.14, 0.71], "O282": [-1.27, 0.49, 1.61], "O225": [-0.76, -0.76, -0.61], "H283": [-1.84, -0.1, 2.11], "Si167": [-0.69, -0.45, -2.25], "O241": [1.27, 1.78, -0.65], "Si214": [-1.1, -2.29, -0.06], "O268": [0.03, 2.56, 1.42], "O271": [-0.98, -2.35, 1.52], "C153": [1.11, -0.06, -2.85], "Cl281": [2.25, -1.22, -0.64], "O249": [1.75, 0.51, 1.76], "Si170": [1.41, 1.76, -2.29], "O264": [-0.07, -3.35, -0.72], "Si218": [-1.5, 2.46, 2.06], "C169": [2.25, -1.15, -2.43], "O224": [-2.92, 2.3, 1.27], "O263": [-1.56, 1.79, 3.56], "Si166": [0.13, -3.31, -2.36], "C152": [1.87, -2.68, -2.86], "Si199": [-1.26, -2.85, 3.03], "O233": [4.16, 1.26, -0.67], "O280": [4.13, -0.74, 1.51], "O229": [2.27, -1.37, 3.3], "C155": [3.77, -0.69, -2.83], "O276": [-2.46, -1.87, 3.57], "Si138": [0.99, 0.08, -4.77], "Si173": [4.29, 1.09, -2.3], "Si194": [1.71, -2.68, 3.99], "O246": [3.13, -4.24, -0.59], "O234": [5.43, -1.72, -0.54], "O252": [2.44, -3.92, 3.26], "Si137": [1.84, -2.83, -4.78], "C124": [2.26, -1.13, -5.42], "Si140": [3.94, -0.64, -4.75]}, "top, those over 0.1 Å from the start": {"H284": [0.0, 0.0, 0.0], "O282": [0.79, 0.18, 0.55], "O225": [-0.96, -0.82, -0.71], "H283": [1.21, -0.77, 0.79], "Si167": [-0.77, -0.48, -2.32], "O241": [1.29, 2.11, -0.7], "Si214": [-1.28, -2.32, -0.05], "O268": [-0.06, 2.48, 1.4], "O271": [-1.21, -2.29, 1.52], "Cl281": [1.77, -2.31, 0.79], "O249": [1.89, 0.84, 2.4], "O264": [-0.34, -3.43, -0.78], "Si218": [-1.52, 2.56, 2.08], "C169": [2.2, -1.14, -2.67], "O224": [-2.8, 2.1, 1.21], "O263": [-1.48, 1.59, 3.39], "C152": [1.84, -2.62, -2.79], "O280": [4.13, -0.61, 1.55], "O229": [2.54, -1.33, 3.54], "C155": [3.67, -0.71, -2.81], "O276": [-2.43, -1.91, 3.7], "O234": [5.33, -1.66, -0.52], "O252": [2.5, -3.94, 3.35]}, "end, those over 0.1 Å from the start": {"H284": [1.81, -2.28, 0.21], "O282": [2.28, -1.2, -0.98], "H283": [2.8, -0.48, -0.61], "Si214": [-1.2, -2.17, -0.03], "O268": [-0.08, 2.34, 1.36], "O271": [-1.18, -2.21, 1.56], "Cl281": [1.63, -3.07, 1.24], "O249": [1.72, 0.39, 1.73], "O264": [-0.26, -3.32, -0.73], "O224": [-2.85, 2.05, 1.23], "O263": [-1.49, 1.55, 3.4], "O233": [4.09, 1.16, -0.68], "O280": [4.02, -0.87, 1.44], "O229": [2.31, -1.33, 3.49], "O276": [-2.52, -1.96, 3.72], "Si194": [1.71, -2.68, 4.1], "O246": [3.25, -4.24, -0.63], "O252": [2.57, -3.96, 3.62]}}, "other_routes_in_r²SCAN": ["Its top lies 0.00 eV over the given one's, and in it Si218–O282 also breaks."], "run_times": ["r²SCAN relaxation in our DFT code (280 atoms): 35 s on 16 vCPUs (AMD EPYC).", "r²SCAN single point with a search for lower states in our DFT code, 4 runs (280 to 283 atoms): 104 to 160 s each on 16 vCPUs (AMD EPYC, Intel Xeon).", "sketches of the reaction's routes from a model of springs: 5 s on 2 vCPUs (AMD EPYC).", "searches for saddles and their ends with a learned potential, and not DFT (283 atoms): 67 s on one shared H100.", "r²SCAN single point in our DFT code, 2 runs (283 atoms): 49 to 53 s each on 16 vCPUs (Intel Xeon).", "r²SCAN relaxation of a reaction's end in our DFT code, 6 runs (283 atoms): 79 to 279 s each on 16 vCPUs (AMD EPYC, AMD EPYC 9755, Intel Xeon).", "search of the reaction's routes with the learned potential PET-MAD (283 atoms): 1,086 s on 16 vCPUs (Intel Xeon).", "r²SCAN elastic band in our DFT code, 2 runs (283 atoms): 1,419 to 3,577 s each on 16 vCPUs (Intel Xeon).", "r²SCAN relaxation of a reaction's end in our DFT code (280 atoms): 18 s on one H100.", "r²SCAN single point with a search for lower states in our DFT code (280 atoms): 11 s on one H100.", "HSE06 relaxation in our DFT code (280 atoms): 266 s on 16 vCPUs (AMD EPYC).", "HSE06 single point with a search for lower states in our DFT code (280 atoms): 32 s on one H200.", "HSE06 relaxation of a reaction's end in our DFT code, 2 runs (283 atoms): 214 to 665 s each on 16 vCPUs (Intel Xeon).", "HSE06 elastic band in our DFT code (283 atoms): 152 s on one H100.", "HSE06 single point with a search for lower states in our DFT code, 4 runs (280 to 283 atoms): 31 to 34 s each on one H100.", "HSE06 relaxation of a reaction's end in our DFT code (280 atoms): 25 s on one H100.", "HISS single point with a search for lower states in our DFT code, 4 runs (280 to 283 atoms): 46 to 71 s each on one H100.", "HISS single point with a search for lower states in our DFT code (280 atoms): 51 s on one H200.", "RPBE single point with a search for lower states in our DFT code, 4 runs (280 to 283 atoms): 58 to 254 s each on 16 vCPUs (AMD EPYC, Intel Xeon).", "RPBE single point with a search for lower states in our DFT code (280 atoms): 10 s on one H100.", "r²SCAN+rVV10 single point with a search for lower states in our DFT code, 4 runs (280 to 283 atoms): 80 to 238 s each on 16 vCPUs (AMD EPYC, Intel Xeon).", "r²SCAN+rVV10 single point with a search for lower states in our DFT code (280 atoms): 19 s on one H100.", "r²SCAN displacements of hydrogen in our DFT code, 3 runs (283 atoms): 193 to 213 s each on 16 vCPUs (Intel Xeon)."]}